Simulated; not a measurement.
{"formula": "CaMg14CrO16", "space_group": "Pmmm", "property": "electric field gradients and quadrupole couplings", "method": {"name": "r²SCAN+U (U = 1 eV on Cr)", "program": "dft", "known_error": "In our tests on 74 crystals, none a known magnet or with a U, 83 quadrupole couplings lay typically 10% from the measured ones, but small ones can be far off, and in four salts with nearly degenerate d orbitals Fe's Mössbauer splittings were mostly 1.6 to 3 times too large."}, "notes": ["The gradients are for atoms at rest. Vzz is the tensor's principal value of largest size. A coupling is the size of eQVzz/h, for the isotope's tabulated quadrupole moment Q (Stone, IAEA, INDC(NDS)-0833, 2021). A site's number counts its element's sites in the structure's order.", "The gradients are those of the magnetic state, whose order, uneven filling of the orbitals or slight distortion can give a site a gradient or an asymmetry that the structure's symmetry forbids. Where it makes a site's atoms differ, the largest is given. An NQR line leaves out the hyperfine field of that order, which would split it.", "The remaining notes are on the crystal's structure and ground state.", "In our tests on oxides, the gap in r²SCAN with a U missed measured ones by 0.5 eV on average, and was about as often too wide as too narrow.", "r²SCAN+U can choose the wrong magnetic order, or give one to a crystal that really has none.", "With a U, an order of the d orbitals can distort a crystal far more than it really does."], "caution": "The crystal's structure or ground state is in some doubt; see the notes after the results.", "structure": {"cell": {"a": 4.281, "b": 8.461, "c": 8.582}, "sites": [["Ca", "1a", 0, 0, 0], ["Mg", "1c", 0, 0, 0.5], ["Mg", "1e", 0, 0.5, 0], ["Mg", "2o", 0.5, 0.2557, 0], ["Mg", "2p", 0.5, 0.2513, 0.5], ["Mg", "2s", 0.5, 0, 0.2561], ["Mg", "2t", 0.5, 0.5, 0.2474], ["Mg", "4u", 0, 0.2545, 0.251], ["Cr", "1g", 0, 0.5, 0.5], ["O", "1b", 0.5, 0, 0], ["O", "1d", 0.5, 0, 0.5], ["O", "1f", 0.5, 0.5, 0], ["O", "1h", 0.5, 0.5, 0.5], ["O", "2m", 0, 0.2619, 0], ["O", "2n", 0, 0.2541, 0.5], ["O", "2q", 0, 0, 0.2645], ["O", "2r", 0, 0.5, 0.2392], ["O", "4v", 0.5, 0.2501, 0.2509]], "relaxed_in": "r²SCAN+U (U = 1 eV on Cr)", "starting_structure": "a calculated one from the Materials Project"}, "values": {"sites": {"Ca": {"Vzz_1e21_V_per_m2": -3.9, "asymmetry": 0.68, "isotope": "43Ca", "quadrupole_coupling_size_MHz": 3.85, "highest_NQR_line_MHz": 0.784}, "Mg1": {"Vzz_1e21_V_per_m2": -1.97, "asymmetry": 0.3, "Vzz_axis": "along c (towards a neighbouring O)", "isotope": "25Mg", "quadrupole_coupling_size_MHz": 9.47, "highest_NQR_line_MHz": 2.79}, "Mg2": {"Vzz_1e21_V_per_m2": 1.45, "asymmetry": 0.69, "Vzz_axis": "along a (towards a neighbouring O)", "isotope": "25Mg", "quadrupole_coupling_size_MHz": 6.95, "highest_NQR_line_MHz": 1.94}, "Mg3": {"Vzz_1e21_V_per_m2": -0.45, "asymmetry": 0.71, "Vzz_axis": "along b (towards a neighbouring O)", "isotope": "25Mg", "quadrupole_coupling_size_MHz": 2.15, "highest_NQR_line_MHz": 0.597}, "Mg4": {"Vzz_1e21_V_per_m2": -0.29, "asymmetry": 0.74, "Vzz_axis": "along b (towards a neighbouring O)", "isotope": "25Mg", "quadrupole_coupling_size_MHz": 1.42, "highest_NQR_line_MHz": 0.391}, "Mg5": {"Vzz_1e21_V_per_m2": -0.29, "asymmetry": 0.13, "Vzz_axis": "along b (towards a neighbouring O)", "isotope": "25Mg", "quadrupole_coupling_size_MHz": 1.37, "highest_NQR_line_MHz": 0.41}, "Mg6": {"Vzz_1e21_V_per_m2": -0.27, "asymmetry": 0.64, "Vzz_axis": "along b (towards a neighbouring O)", "isotope": "25Mg", "quadrupole_coupling_size_MHz": 1.29, "highest_NQR_line_MHz": 0.361}, "Mg7": {"Vzz_1e21_V_per_m2": -0.49, "asymmetry": 0.47, "Vzz_axis": "at 18° to its shortest bond (to O)", "isotope": "25Mg", "quadrupole_coupling_size_MHz": 2.37, "highest_NQR_line_MHz": 0.683}, "Cr": {"Vzz_1e21_V_per_m2": 9.52, "asymmetry": 0.67, "isotope": "53Cr", "quadrupole_coupling_size_MHz": 34.5, "highest_NQR_line_MHz": 18.5}, "O1": {"Vzz_1e21_V_per_m2": -6.09, "asymmetry": 0.06, "isotope": "17O", "quadrupole_coupling_size_MHz": 3.77, "highest_NQR_line_MHz": 1.13}, "O2": {"Vzz_1e21_V_per_m2": 0.66, "asymmetry": 0.38, "isotope": "17O", "quadrupole_coupling_size_MHz": 0.408, "highest_NQR_line_MHz": 0.119}, "O3": {"Vzz_1e21_V_per_m2": -0.79, "asymmetry": 0.61, "isotope": "17O", "quadrupole_coupling_size_MHz": 0.49, "highest_NQR_line_MHz": 0.138}, "O4": {"Vzz_1e21_V_per_m2": 2.27, "asymmetry": 0.23, "isotope": "17O", "quadrupole_coupling_size_MHz": 1.41, "highest_NQR_line_MHz": 0.417}, "O5": {"Vzz_1e21_V_per_m2": -3.23, "asymmetry": 0.04, "isotope": "17O", "quadrupole_coupling_size_MHz": 2.0, "highest_NQR_line_MHz": 0.599}, "O6": {"Vzz_1e21_V_per_m2": 1.54, "asymmetry": 0.17, "isotope": "17O", "quadrupole_coupling_size_MHz": 0.954, "highest_NQR_line_MHz": 0.285}, "O7": {"Vzz_1e21_V_per_m2": -2.31, "asymmetry": 0.17, "isotope": "17O", "quadrupole_coupling_size_MHz": 1.43, "highest_NQR_line_MHz": 0.427}, "O8": {"Vzz_1e21_V_per_m2": 0.59, "asymmetry": 0.49, "isotope": "17O", "quadrupole_coupling_size_MHz": 0.368, "highest_NQR_line_MHz": 0.106}, "O9": {"Vzz_1e21_V_per_m2": -0.23, "asymmetry": 0.41, "isotope": "17O", "quadrupole_coupling_size_MHz": 0.144, "highest_NQR_line_MHz": 0.042}}}, "ground_state": {"method": "r²SCAN+U", "program": "dft", "energy_above_hull_meV_per_atom": 74, "magnetic_order": "ferromagnetic", "kind_of_order_is_decided_in_this_method": false}, "notes_on_the_results": {"notes": ["The remaining notes are on the crystal's structure and ground state.", "The crystal's relaxation began in space group P4/mmm with 32 atoms in the primitive cell, and didn't keep that symmetry.", "The lowest calculated mixture of competing phases rests on the fitted energy of Cr, with which that metal's compounds are usually off by 0.1 eV for each of its atoms, and seldom by over 0.3. Alloys and other metal-rich compounds of Cr are left out in r²SCAN+U, and one of them might lower the mixture.", "The magnetic order is undecided, since the lowest states are too close to rank with confidence.", "The gap depends on the order: in r²SCAN+U and on the same k-points, another state, with opposed spins and no net moment, has a gap that is 0.07 eV wider.", "The electrons with a U may settle in several states, and this is the lowest that a search found in this cell."]}, "run_times": {"this_property": ["r²SCAN+U single point with electric field gradients (32 atoms, 160 k-points, spin-polarised): 22 s on 16 vCPUs (AMD EPYC)."]}}